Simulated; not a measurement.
{"formula": "CeOsP2", "space_group": "R-3m", "property": "effective masses", "method": {"name": "r²SCAN without spin–orbit coupling or phonons, as the bare bands' conductivity masses, averaged over each edge's carriers at 300 K", "program": "The DFT code and BoltzTraP2 26.3.1", "known_error": "We have no test on f bands, whose masses depend strongly on the functional."}, "notes": ["A carrier's mass is the harmonic mean over directions.", "The distance to the next band is the least at one k-point, among the states within 0.1 eV of the edge.", "A density-of-states mass gives the effective density of states at 300 K, and can lie under the conductivity mass where a band isn't parabolic.", "Spin–orbit coupling on its heavy atoms can change the masses markedly.", "Coordinates of k are in the reciprocal axes of the conventional cell.", "The remaining notes are on the crystal's structure and ground state.", "r²SCAN leaves the 4f electron of trivalent Ce at the Fermi level, which can make an insulator a metal. A partly filled 4f shell has several states in r²SCAN, and a calculation can end in one that is up to 0.1 eV per atom above the lowest."], "caution": "Some of these results are doubtful; see the notes after them.", "values": {"electron_mass_mₑ": 2.6, "electron_masses_by_direction_mₑ": {"in the ab plane": 2.5, "along c": 2.7}, "electron_density_of_states_mass_mₑ": 1.7, "effective_density_of_conduction_states_at_300_K_per_cm3": 5.3e+19, "conduction_bottom_at": "zone-boundary point k = (0, 0, 1.5)", "distance_to_the_next_conduction_band_eV": 0.16, "hole_mass_mₑ": 0.8, "hole_masses_by_direction_mₑ": {"in the ab plane": 0.79, "along c": 0.81}, "hole_density_of_states_mass_mₑ": 2.8, "effective_density_of_valence_states_at_300_K_per_cm3": 1.2e+20, "valence_top_at": "near k = (0, 0.2, 0.07)", "distance_to_the_next_valence_band_eV": 0.32}, "structure": {"cell": {"a": 3.893, "c": 16.022}, "sites": [["Ce", "3a", 0, 0, 0], ["Os", "3b", 0, 0, 0.5], ["P", "6c", 0, 0, 0.2271]], "relaxed_in": "r²SCAN", "starting_structure": "a calculated one from the Alexandria database"}, "ground_state": {"method": "r²SCAN", "program": "dft", "energy_above_hull_meV_per_atom": 74, "magnetic_order": "none"}, "notes_on_the_results": {"notes": ["The conduction band may be cerium's 4f, which r²SCAN misplaces.", "The remaining notes are on the crystal's structure and ground state.", "In r²SCAN, a gap as narrow as this crystal's is often half the real one, or less."]}, "run_times": {"this_property": ["r²SCAN single point with band energies, 6 runs (4 atoms, 320 k-points): from 4 s (bands at 98 k-points) to 16 s (bands at 320 k-points) on 4 vCPUs, summing to 63 s.", "BoltzTraP2, band interpolation and Boltzmann transport (4 atoms, 9 bands, 587 irreducible k-points): 16 s on 4 vCPUs (AMD EPYC).", "Together these used 5.3 vCPU-minutes."]}}